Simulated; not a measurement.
{"material": "ZrO2 with Si on 9.38% of the cation sites, stress-free", "wanted": "its permittivity, stiffness and piezoelectric constants", "series": ["Fluorite oxides with 3 Si on cation sites, in a cell of 32 formula units, stress-free: the host changes", "ZrO2 with n Si on cation sites, in a cell of 32 formula units, stress-free: the number n changes", "ZrO2 with 3 X on cation sites, in a cell of 32 formula units, stress-free: the element X changes"], "method": "Plane-wave PAW DFT in our DFT code, at 0 K, in a neutral periodic cell of 32 formula units, Zr29Si3O64, with a smooth cutoff centred at 570 eV (510 in HSE06). Structures were searched with the learned potential PET-MAD, and relaxed on the forces of r²SCAN+rVV10. The cations are in one fixed quasi-random arrangement. The search for the tetragonal phase leans against forms in which Hf and Zr lose their eighth bond, so such a form can lie lower. The cell's edges are relaxed and its angles held, but for the monoclinic one. Values in r²SCAN, PBEsol, LDA and HSE06 are each relaxed again in that functional, on its own lattice. Gaps are between the last filled and the first empty level on four k-points that include Γ, after a search for lower electronic states. Optical permittivities and Born charges are by perturbation theory, on k-points that our DFT code refines. The ions' harmonic response, the stiffness and the Berry phases are by finite differences on the k-point (¼, ¼, ¼), and in HSE06 on those four points.", "definitions": "Permittivities are relative and at fixed strain, stiffnesses are at fixed field, and piezoelectric constants are the proper ones. All are those of one domain, with no part from moving walls, hopping defects or a change of phase. Axes 1, 2 and 3 are x, y and z, which lie along or near each cell's a, b and c. In the polar phase a is the long axis, and c points along the polarisation as counted from the fluorite structure. The tetragonal phase has a cell like the fluorite's, and its fourfold axis is that of its largest shift, which is usually a. d33f is along c, with the plane across it clamped. A mean is a third of the trace. The effective polar frequency is that at which one vibration with all the Born charges' strength would give the ions' part of the permittivity. The shifts are means along axis 3, for a field or a strain along it, and linearity is tested only there. Coordinations are Hoppe's effective ones.", "known_errors": ["Mean errors of r²SCAN+rVV10 against measurements at room temperature, with marks that were set beforehand: monoclinic and polar fluorites' static permittivity, 17% on 4 values (mark 25%); bulk yttria-stabilised zirconia's static permittivity, 21% on 4 values (mark 20%) and 44% on 1 change with doping, which misses; doped tetragonal and cubic films' static permittivity, 41% on 6 values (mark 25%), which misses; yttria-stabilised zirconia's optical permittivity, 9% on 1 value (mark 10%).", "For HfO2 and its alloys alone, the sizes were off by these amounts: static permittivity −31 to +145% (8 values).", "For ZrO2 and its alloys alone, the sizes were off by these amounts: static permittivity −11 to +27% (6 values); optical permittivity +9% (1 value).", "Laboratories differ by up to about half on these permittivities. Stiffnesses, piezoelectric constants, strained films and uncompensated vacancies weren't checked against measurements.", "Against denser k-meshes, in one or two doped cells, the semilocal permittivities, stiffnesses and e33 moved by 0.2% at most, and the shears' e by under 2%, but the one k-point splits tetragonal HfO2's two equal principal values by up to 6%.", "In 16 polar cells VASP, along our DFT code's patterns of shifts, differed on average by 2.9% in the ions' part of ε33, 3.7% in e33 and 0.6% in C33.", "In 3 doped hafnias, the standard deviation between two or three quasi-random arrangements was 0 to 2% in the monoclinic phase's mean static permittivity, 1 to 5% in the polar one's, 18 to 39% in the tetragonal one's and 7 to 43% in e33.", "In 5 doped zirconias, the standard deviation between two or three quasi-random arrangements was 0 to 1% in the monoclinic phase's mean static permittivity, 1 to 10% in the polar one's, 2 to 7% in the tetragonal one's and 3 to 32% in e33."], "doubts": ["Some of these results are doubtful; see the notes after them."], "phases": {"polar orthorhombic (Pca2₁)": {"not_found": "It relaxed to a structure nearer to the tetragonal phase. It ended 0.27 Å rms from the pure tetragonal phase, with 0 atoms over 0.7 Å from its sites, and 6% of the way to the polar phase."}, "tetragonal (P4₂/nmc)": {"mean_static_permittivity": {"r²SCAN+rVV10": 37.8, "r²SCAN": 36.5, "PBEsol": 44.3, "LDA": 31.9, "HSE06": 34.7}, "static_permittivity's_principal_values": {"r²SCAN+rVV10": [19.0, 39.0, 55.4], "r²SCAN": [19.1, 39.1, 51.4], "PBEsol": [20.4, 42.6, 70.0], "LDA": [28.4, 31.4, 35.8], "HSE06": [19.1, 37.2, 47.8]}, "mean_optical_permittivity": {"r²SCAN+rVV10": 4.9, "r²SCAN": 4.88, "PBEsol": 5.36, "LDA": 5.39, "HSE06": 4.56}, "gap_eV": {"r²SCAN+rVV10": 4.56, "r²SCAN": 4.57, "PBEsol": 4.04, "LDA": 4.05, "HSE06": 5.75}, "lattice_constants_A": {"r²SCAN+rVV10": [5.24, 5.043, 5.049], "r²SCAN": [5.265, 5.053, 5.058], "PBEsol": [5.213, 5.034, 5.041], "LDA": [5.059, 4.998, 5.059], "HSE06": [5.247, 5.038, 5.043]}, "share_of_Hf_and_Zr_with_eight_bonds_of_those_that_vacancies_allow": {"r²SCAN+rVV10": 0.72, "r²SCAN": 0.66, "PBEsol": 0.76, "LDA": 1.0, "HSE06": 0.59}, "no_value": {"r²SCAN+rVV10": "It's unstable against some strain, so nothing that rests on its stiffness is given."}, "what_explains_them_in_r²SCAN+rVV10": {"volume_per_cation_site_A3": 33.36, "density_g_per_cm3": 5.839, "by_element": {"Si": {"coordination": 4.0, "bond_A": 1.669, "bader_charge_e": 3.31, "mean_born_charge_e": 3.93, "shift_against_O_pm_per_MV_per_cm": 1.03}, "Zr": {"coordination": 6.3, "bond_A": 2.133, "bader_charge_e": 2.7, "mean_born_charge_e": 5.38, "shift_against_O_pm_per_MV_per_cm": 1.56}, "O": {"coordination": 2.8, "bond_A": 2.045, "bader_charge_e": -1.38, "mean_born_charge_e": -2.62}}, "largest_shear_stress_that_the_held_shape_leaves_GPa": 2.0, "anions'_mean_tetragonal_shift_along_a_b_c_A": [0.34, 0.04, 0.1], "effective_polar_frequency_per_cm": 239, "ions'_part_of_the_permittivity_33": {"linear": 36.3, "between fields of ±1 MV/cm": 36.6}}}, "monoclinic (P2₁/c)": {"not_found": "It distorted past our own limits for counting it as that phase. It ended 0.34 Å rms from the pure monoclinic phase, with 2 atoms over 0.7 Å from its sites, and 47% of the way to the tetragonal phase."}}, "changes": {"from": "ZrO2, stress-free", "the tetragonal phase's mean static permittivity": {"r²SCAN+rVV10": -10.9, "r²SCAN": -20.3, "PBEsol": -7.2, "LDA": -8.3, "HSE06": -17.6, "methods_agree_on_the_sign": "yes"}}, "r²SCAN+rVV10_structure_of_the_tetragonal_phase": {"cell_A": [[10.479, 0.0, 0.0], [0.0, 10.086, 0.0], [0.0, 0.0, 10.099]], "fractional_positions": {"Si": "0.9991 0.9862 0.9918; 0.2459 0.5154 0.2493; 0.4999 0.4976 0.5040", "Zr": "0.0099 0.0074 0.4908; 0.9944 0.2286 0.2229; 0.0037 0.2354 0.7560; 0.9976 0.4889 0.9959; 0.9971 0.5001 0.4899; 0.9922 0.7560 0.2432; 0.0064 0.7541 0.7521; 0.2611 0.0164 0.2535; 0.2569 0.9987 0.7525; 0.2600 0.2641 0.0207; 0.2466 0.2691 0.4982; 0.2379 0.4934 0.7537; 0.2535 0.7491 0.9956; 0.2384 0.7495 0.4857; 0.4920 0.0011 0.0043; 0.4940 0.9935 0.5059; 0.5101 0.2572 0.2696; 0.4982 0.2625 0.7459; 0.5025 0.5120 0.0013; 0.5010 0.7333 0.2632; 0.4921 0.7392 0.7351; 0.7352 0.9839 0.2542; 0.7423 0.0062 0.7542; 0.7313 0.2469 0.9897; 0.7631 0.2397 0.4911; 0.7586 0.4885 0.2441; 0.7548 0.5067 0.7410; 0.7472 0.7482 0.9983; 0.7657 0.7530 0.5112", "O": "0.1567 0.1309 0.1347; 0.1062 0.1508 0.3811; 0.1547 0.1278 0.6327; 0.0769 0.0820 0.8831; 0.0961 0.3634 0.1121; 0.1769 0.4214 0.3657; 0.0925 0.3709 0.6128; 0.1474 0.3491 0.8677; 0.1622 0.6143 0.1464; 0.0782 0.6567 0.3944; 0.1558 0.6265 0.6310; 0.1044 0.6129 0.8848; 0.0758 0.8725 0.0844; 0.1439 0.8888 0.3506; 0.1003 0.8711 0.6031; 0.1670 0.8442 0.8418; 0.4064 0.1496 0.1321; 0.3579 0.1371 0.3843; 0.4070 0.1103 0.6409; 0.3329 0.1197 0.8917; 0.3385 0.4132 0.1605; 0.4249 0.3787 0.4209; 0.3354 0.3511 0.6576; 0.3995 0.3710 0.9022; 0.4132 0.6623 0.0948; 0.3272 0.6281 0.3341; 0.4090 0.6043 0.5880; 0.3536 0.6228 0.8529; 0.3278 0.9027 0.1067; 0.3932 0.8730 0.3732; 0.3507 0.8588 0.6222; 0.4105 0.8718 0.8709; 0.6557 0.1248 0.1300; 0.6039 0.1091 0.3813; 0.6528 0.1518 0.6339; 0.5854 0.1353 0.8801; 0.5944 0.3762 0.1201; 0.6707 0.3488 0.3550; 0.5819 0.4120 0.6159; 0.6468 0.3831 0.8632; 0.6514 0.6263 0.1388; 0.5782 0.5870 0.3927; 0.6575 0.6535 0.6423; 0.6020 0.6384 0.8826; 0.5788 0.8823 0.1457; 0.6423 0.8521 0.3862; 0.5989 0.8948 0.6427; 0.6602 0.8985 0.9018; 0.9156 0.0846 0.0923; 0.8562 0.1218 0.3504; 0.9046 0.1306 0.6073; 0.8367 0.1530 0.8497; 0.8492 0.3534 0.1124; 0.9197 0.3737 0.3542; 0.8373 0.3889 0.6003; 0.9039 0.3913 0.8507; 0.9050 0.6074 0.1262; 0.8374 0.6207 0.3747; 0.9065 0.6279 0.6228; 0.8532 0.6401 0.8686; 0.8289 0.8433 0.1529; 0.8967 0.8753 0.3873; 0.8546 0.8763 0.6466; 0.9096 0.8904 0.8961"}}, "notes_on_the_results": {"doubts": ["In r²SCAN+rVV10, r²SCAN, PBEsol and HSE06 the tetragonal cell has distorted with the cell's own period, and only 59 to 76% of the Hf and Zr that could have eight bonds keep them. That can halve its permittivity. The other methods are in a less distorted form.", "In r²SCAN+rVV10 the tetragonal cell would deform if it were wholly free, so its permittivity is only that of a held cell. The other methods weren't tested for that."]}, "run_times": ["one phase's search with PET-MAD, and its r²SCAN+rVV10 relaxations in our DFT code, 3 runs (96 atoms): 296 to 556 s each on 4 vCPUs (AMD EPYC).", "one phase's search with PET-MAD, and its r²SCAN+rVV10 relaxations in our DFT code, 3 runs (96 atoms): 263 to 470 s each on 8 vCPUs (AMD EPYC).", "r²SCAN+rVV10 relaxations and responses to fields and strains, for 1 phase, in our DFT code (96 atoms): 1,012 s on 8 vCPUs (AMD EPYC).", "the phases relaxed again in r²SCAN, in our DFT code, with steps from PET-MAD (96 atoms): 70 s on 4 vCPUs (AMD EPYC).", "r²SCAN relaxations and responses to fields and strains, for 1 phase, in our DFT code (96 atoms): 570 s on 8 vCPUs (AMD EPYC).", "the phases relaxed again in PBEsol, in our DFT code, with steps from PET-MAD (96 atoms): 60 s on 4 vCPUs (AMD EPYC).", "PBEsol relaxations and responses to fields and strains, for 1 phase, in our DFT code (96 atoms): 308 s on 8 vCPUs (AMD EPYC).", "the phases relaxed again in LDA, in our DFT code, with steps from PET-MAD (96 atoms): 135 s on 4 vCPUs (AMD EPYC).", "LDA relaxations and responses to fields and strains, for 1 phase, in our DFT code (96 atoms): 305 s on 8 vCPUs (AMD EPYC).", "HSE06 relaxations and responses to fields and strains, for 1 phase, in our DFT code (96 atoms): 80 s on one H200."]}